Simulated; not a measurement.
{"formula": "Fe2O(SO4)2", "space_group": "C2/m", "property": "electric field gradients and quadrupole couplings", "method": {"name": "r²SCAN+U (U = 2.5 eV on Fe)", "program": "dft", "known_error": "In our tests on 74 crystals, none a known magnet or with a U, 83 quadrupole couplings lay typically 10% from the measured ones, but small ones can be far off, and in four salts with nearly degenerate d orbitals Fe's Mössbauer splittings were mostly 1.6 to 3 times too large."}, "notes": ["The gradients are for atoms at rest. Vzz is the tensor's principal value of largest size. A coupling is the size of eQVzz/h, for the isotope's tabulated quadrupole moment Q (Stone, IAEA, INDC(NDS)-0833, 2021). A site's number counts its element's sites in the structure's order.", "The gradients are those of the magnetic state, whose order, uneven filling of the orbitals or slight distortion can give a site a gradient or an asymmetry that the structure's symmetry forbids. Where it makes a site's atoms differ, the largest is given. An NQR line leaves out the hyperfine field of that order, which would split it.", "The remaining notes are on the crystal's structure and ground state.", "In our tests on oxides, the gap in r²SCAN with a U missed measured ones by 0.5 eV on average, and was about as often too wide as too narrow.", "r²SCAN+U can choose the wrong magnetic order, or give one to a crystal that really has none."], "caution": "Some of these results are doubtful; see the notes after them.", "structure": {"cell": {"a": 12.898, "b": 6.359, "c": 10.021, "beta": 130.91}, "sites": [["Fe", "4i", 0.0517, 0, 0.4056], ["Fe", "4i", 0.3009, 0, 0.8549], ["S", "4i", 0.1644, 0, 0.0314], ["S", "4i", 0.3922, 0, 0.6266], ["O", "4i", 0.0328, 0, 0.85], ["O", "4i", 0.1239, 0, 0.6474], ["O", "4i", 0.2423, 0, 0.4843], ["O", "4i", 0.2805, 0, 0.0326], ["O", "4i", 0.427, 0, 0.8022], ["O", "8j", 0.0471, 0.3155, 0.3866], ["O", "8j", 0.1745, 0.1864, 0.1262]], "relaxed_in": "r²SCAN+U (U = 2.5 eV on Fe)", "starting_structure": "a calculated one from the Materials Cloud three-dimensional crystals database, as copied in the data set Massive Atomic Diversity"}, "values": {"sites": {"Fe1": {"Vzz_1e21_V_per_m2": 2.5, "asymmetry": 0.71}, "Fe2": {"Vzz_1e21_V_per_m2": -1.5, "asymmetry": 0.44}, "S1": {"Vzz_1e21_V_per_m2": 1.38, "asymmetry": 0.53, "isotope": "33S", "quadrupole_coupling_size_MHz": 2.32, "highest_NQR_line_MHz": 1.21}, "S2": {"Vzz_1e21_V_per_m2": 1.49, "asymmetry": 1.0, "isotope": "33S", "quadrupole_coupling_size_MHz": 2.5, "highest_NQR_line_MHz": 1.44}, "O1": {"Vzz_1e21_V_per_m2": 14.1, "asymmetry": 0.18, "Vzz_axis": "towards a neighbouring S", "isotope": "17O", "quadrupole_coupling_size_MHz": 8.72, "highest_NQR_line_MHz": 2.6}, "O2": {"Vzz_1e21_V_per_m2": -5.94, "asymmetry": 0.46, "Vzz_axis": "along b", "isotope": "17O", "quadrupole_coupling_size_MHz": 3.68, "highest_NQR_line_MHz": 1.06}, "O3": {"Vzz_1e21_V_per_m2": 14.4, "asymmetry": 0.09, "Vzz_axis": "towards a neighbouring S", "isotope": "17O", "quadrupole_coupling_size_MHz": 8.94, "highest_NQR_line_MHz": 2.68}, "O4": {"Vzz_1e21_V_per_m2": 14.3, "asymmetry": 0.16, "Vzz_axis": "towards a neighbouring S", "isotope": "17O", "quadrupole_coupling_size_MHz": 8.88, "highest_NQR_line_MHz": 2.65}, "O5": {"Vzz_1e21_V_per_m2": 14.5, "asymmetry": 0.34, "Vzz_axis": "towards a neighbouring S", "isotope": "17O", "quadrupole_coupling_size_MHz": 8.96, "highest_NQR_line_MHz": 2.63}, "O6": {"Vzz_1e21_V_per_m2": 14.6, "asymmetry": 0.09, "Vzz_axis": "towards a neighbouring S", "isotope": "17O", "quadrupole_coupling_size_MHz": 9.04, "highest_NQR_line_MHz": 2.71}, "O7": {"Vzz_1e21_V_per_m2": 14.6, "asymmetry": 0.12, "Vzz_axis": "towards a neighbouring S", "isotope": "17O", "quadrupole_coupling_size_MHz": 9.06, "highest_NQR_line_MHz": 2.71}}}, "ground_state": {"method": "r²SCAN+U", "program": "dft", "energy_above_hull_meV_per_atom": 5, "magnetic_order": "antiferromagnetic"}, "notes_on_the_results": {"notes": ["By Löwdin's projections, O5's p orbital along the axis of Vzz holds 1.47 electrons, and the two across it 1.80 each on average; O6's p orbital along the axis of Vzz holds 1.47 electrons, and the two across it 1.79 each on average; O7's p orbital along the axis of Vzz holds 1.46 electrons, and the two across it 1.79 each on average. These counts move charge from anions to cations, so they compare only between sites with like neighbours, and to about 0.03 electron. They can explain a change of tens of percent in a gradient, but no smaller one.", "Where the asymmetry is near 1, Vzz's sign and axis say little."]}, "run_times": {"this_property": ["r²SCAN+U single point with electric field gradients (52 atoms, 72 k-points, spin-polarised): 2.5 min on 16 vCPUs (Intel Xeon).", "r²SCAN+U single point (52 atoms, 72 k-points, spin-polarised): 4.5 min on 16 vCPUs (Intel Xeon).", "Together these used 1.9 vCPU-hours."]}}